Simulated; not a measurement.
{"formula": "AgAl3As2Se2", "space_group": "P-4m2", "property": "point defect", "of": {"defect": "Si on Al's site", "site": ["Al", "1d", 0, 0, 0.5]}, "method": {"name": "DD-RSH-CAM supercell at one k-point, with the atoms held where r²SCAN left them after a search in PBEsol, and corrected for its size", "program": "VASP 6.6.1, with our DFT code for the band gap and the permittivities, and pydefect 0.10.1 for the correction", "known_error": "Seventeen donors' levels were 0.19 eV from measured ones on average, but the six deeper than 0.1 eV were 0.4 off and the worst 1.7."}, "notes": ["Charges from +1 to −1 were calculated, in a supercell of 64 atoms whose images lie 11.3 Å apart. There, at one mean-value k-point, away from Γ, VASP relaxed twelve defect structures with PBEsol, and then, with r²SCAN, the best at each charge that the defect held. A relaxation stops, often at its first step in the second functional, once it is predicted to gain under 4 meV more in the first or 8 meV in the second, and that gain is counted. One that runs out of steps may have up to 50 meV left. The size correction (after Kumagai and Oba) uses a static permittivity of 8.9 to 9.4 by axis. Of two sites it is on the one that is lowest at a charge of +1, by 0.37 eV in PBEsol. Its other charges were started only there, and on another site its levels may differ.", "VASP then ran DD-RSH-CAM on four of the defect's structures and on the perfect cell, with the atoms held. Those are the states that were stable in r²SCAN or might become so, and the hybrid hasn't tested any other charge. The valence-band top is the perfect cell's highest level, moved by r²SCAN's step from its k-point to the true top, and the gap of 2.4 eV is DD-RSH-CAM's by our DFT code. DD-RSH-CAM's share of exact exchange falls from 100% at short range to 14% at long range, which is the inverse of the crystal's electronic permittivity, and is half way between at 0.4 Å.", "Only the nearest neighbours are listed, so longer bonds may be left out.", "The remaining notes are on the crystal's structure and ground state.", "r²SCAN puts Cu's and Ag's filled d levels too high, so such a compound's gap is typically 0.6 to 1.1 eV too narrow, and can close."], "caution": "Some of these results are doubtful; see the notes after them.", "structure": {"cell": {"a": 3.989, "c": 11.963}, "sites": [["Ag", "1a", 0, 0, 0], ["Al", "1d", 0, 0, 0.5], ["Al", "2f", 0.5, 0.5, 0.2622], ["As", "2g", 0, 0.5, 0.3806], ["Se", "2g", 0, 0.5, 0.8536]], "relaxed_in": "r²SCAN", "starting_structure": "a calculated one, made by putting other elements into a structure from the Materials Project or the Crystallography Open Database and relaxing it with the learned potential PET-OMat"}, "values": {"host_band_gap_eV": 2.44, "stable_charges": [1, -1], "further_charges_may_be_stable": true, "transition_levels": [{"charges": "+1/-1", "above_valence_band_eV": 2.23, "below_conduction_band_eV": 0.21}]}, "ground_state": {"method": "r²SCAN", "program": "our DFT code", "energy_above_hull_meV_per_atom": 18, "magnetic_order": "none"}, "notes_on_the_results": {"notes": ["As the Fermi level rises through the gap, the defect's charge goes from +1 to −1. (+1/−1) lies 2.23 eV above the valence-band top and 0.21 eV below the conduction-band bottom. It takes more than one electron at once, but there the charge 0 lies 0.02 eV higher, so near that a negative U isn't shown.", "Counting from the valence-band top, the study from r²SCAN's energies, in HSE06's gap of 2.1 eV, has (+1/0) at 1.84 eV. That puts (+1/0) 0.22 eV below HSE06's conduction-band bottom. That study's energy at a charge of 0 isn't plain r²SCAN's, whose self-interaction tends to spread a carrier. The trapped electron's energy is taken from its orbital, as calculated in the same structure without that carrier. Not all of that study's levels are settled.", "At a charge of +1, it has 4 As at 2.39 Å, where Al had 4 As at 2.45 Å. At a charge of −1, it has 3 As at 2.40 Å and 1 Al at 2.90 Å, where Al had 4 As at 2.45 Å (of which 1 As is now 3.70 Å away), and lies 1.4 Å off the site.", "No starting structure put a second electron into the first one's distortion, so a state with two may lie lower than any here, which would deepen its level or add one."]}, "run_times": {"this_property": ["Our DFT code, r²SCAN DFPT permittivity and Born charges with their ground state (8 atoms, 100 k-points, further k-points of its own for the field's response): 1.7 min on 4 vCPUs (Intel Xeon).", "Our DFT code, RPA@r²SCAN dielectric matrix at one q-point with its ground state (8 atoms, 4 k-points, 794 empty bands, 150 eV screening cutoff): 13 s on 16 vCPUs (AMD EPYC).", "Our DFT code, DD-RSH-CAM single point (8 atoms, 50 k-points): 36 s on 16 vCPUs (AMD EPYC).", "Our DFT code, DD-RSH-CAM's screened stand-in single point with band energies (8 atoms, 50 k-points, bands at 2 k-points): 74 s on 16 vCPUs (AMD EPYC).", "Our DFT code, r²SCAN single point (8 atoms, 50 k-points): 8 s on 4 vCPUs (AMD EPYC).", "Our DFT code, HSE06 single point with band energies (8 atoms, 50 k-points, bands at 2 k-points): 29 s on 16 vCPUs (AMD EPYC).", "Our DFT code, r²SCAN single point with band energies (8 atoms, 150 k-points, bands at 4 k-points): 11 s on 4 vCPUs (AMD EPYC).", "Our DFT code, r²SCAN DFPT Γ-point phonons, permittivity and Born charges with their ground state (8 atoms, 100 k-points, further k-points of its own for the field's response): 30 s on 16 vCPUs (AMD EPYC).", "pydefect, finite-size charge corrections, 17 runs: 2 to 4 s each on 4 vCPUs, summing to 48 s.", "Its runs, timed or not, include those on the perfect crystal, and the semilocal search for the defect's structures."]}}